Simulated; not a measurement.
{"formula": "La2AuO4", "space_group": "Cmce", "property": "phonon spectrum", "method": {"name": "harmonic phonons by finite displacements in r²SCAN", "program": "Our DFT code for the forces and phonopy 4.13 for the interpolation, with our own scripts for the force constants and sums", "known_error": "In our tests of r²SCAN, 11 of 136 crystals with a measured structure had an imaginary mode, and in 7 crystals whose lowest mode was at 20i to 73i cm⁻¹, VASP's lay within 9 cm⁻¹ of it."}, "notes": ["The force constants are from frozen waves at 6 distinct wavevectors, on a superlattice that is at least 11 Å across.", "The electrons are smeared by 0.15 eV, which weakens any anomaly that comes from the Fermi surface.", "The zone's boundary is listed only where a wave doubles the cell.", "In a metal an imaginary mode can depend on the functional: in our test on a compound without moments, one of about 70i cm⁻¹ in r²SCAN was a real 75 in PBEsol.", "The k-points can move a metal's low modes far: in our tests a denser mesh raised one by half in one metal, and made a large imaginary one real in another.", "The dispersion's lines are in the reciprocal axes of the conventional cell, and run from Γ up to the wave that doubles the primitive cell. A point with * is interpolated, which is least sure for the lowest branches, and can make a real mode imaginary. A mode with * that lies below the lowest calculated one may be the interpolation's own error.", "A negative frequency is an imaginary one.", "Wavevectors q are in the reciprocal axes of the conventional cell.", "The values leave out spin–orbit coupling."], "caution": "Some of these results are doubtful; see the notes after them.", "values": {"has_imaginary_modes": true, "most_imaginary_frequency_cm-1": -63, "most_imaginary_at": "q = (0, 0, 1/2)", "highest_frequency_cm-1": 525, "optical_frequencies_at_gamma_cm-1": [70, 76, 77, 83, 99, 102, 119, 120, 123, 141, 150, 169, 174, 188, 211, 213, 236, 238, 241, 247, 248, 252, 269, 275, 278, 280, 282, 293, 295, 302, 308, 370, 407, 408, 452, 512, 520, 520, 522], "frequencies_at_zone_boundary_cm-1": {"q = (0, 0, 1/2)": [-63, -63, 47, 47, 61, 61, 73, 73, 108, 108, 130, 130, 140, 140, 158, 158, 193, 193, 233, 233, 233, 233, 243, 243, 260, 260, 268, 268, 299, 299, 347, 347, 354, 354, 362, 362, 401, 401, 486, 486, 488, 488], "q = (1/2, 1/2, 0)": [-61, -61, 62, 62, 71, 71, 79, 79, 101, 101, 121, 121, 145, 145, 164, 164, 184, 184, 230, 230, 234, 234, 238, 238, 252, 252, 269, 269, 315, 315, 350, 350, 352, 352, 363, 363, 401, 401, 480, 480, 489, 489], "q = (1, 0, 1/2)": [-53, -53, 69, 69, 78, 78, 81, 81, 104, 104, 110, 110, 152, 152, 170, 170, 170, 170, 215, 215, 235, 235, 237, 237, 262, 262, 269, 269, 328, 328, 340, 340, 352, 352, 367, 367, 402, 402, 475, 475, 489, 489], "q = (1, 0, 0)": [19, 32, 50, 51, 61, 83, 94, 96, 112, 119, 128, 128, 141, 150, 174, 178, 189, 205, 208, 211, 213, 242, 248, 252, 257, 265, 266, 283, 283, 289, 299, 307, 333, 369, 370, 407, 409, 455, 513, 520, 520, 520], "q = (1/2, 1/2, 1/2)": [69, 69, 81, 81, 83, 83, 92, 92, 106, 106, 106, 106, 153, 153, 169, 169, 185, 185, 218, 218, 242, 242, 260, 260, 292, 292, 329, 329, 338, 338, 340, 340, 351, 351, 353, 353, 467, 467, 471, 471, 516, 516]}, "dispersion_cm-1": {"(ζ, 0, 0)": {"ζ = 0": [0, 0, 0, 70, 76, 77, 83, 99, 102, 119, 120, 123, 141, 150, 169, 175, 188, 211, 213, 236, 238, 241, 247, 249, 252, 269, 275, 278, 280, 282, 293, 295, 302, 308, 370, 407, 408, 452, 512, 520, 520, 522], "ζ = 1/2*": [16, 16, 51, 60, 65, 83, 85, 98, 103, 119, 124, 125, 150, 157, 157, 169, 200, 201, 222, 228, 229, 232, 242, 254, 255, 261, 270, 283, 285, 296, 300, 301, 315, 322, 370, 407, 409, 457, 512, 520, 520, 522], "ζ = 1": [19, 32, 50, 51, 61, 83, 94, 96, 112, 119, 128, 128, 141, 150, 174, 178, 189, 205, 208, 211, 213, 242, 248, 252, 257, 265, 266, 283, 283, 289, 299, 307, 333, 369, 370, 407, 409, 455, 513, 520, 520, 520]}, "(0, ζ, 0)": {"ζ = 0": [0, 0, 0, 70, 76, 77, 83, 99, 102, 119, 120, 123, 141, 150, 169, 175, 188, 211, 213, 236, 238, 241, 247, 249, 252, 269, 275, 278, 280, 282, 293, 295, 302, 308, 370, 407, 408, 452, 512, 520, 520, 522], "ζ = 1/2*": [-65, -56, -15, 70, 71, 72, 74, 86, 101, 113, 116, 127, 138, 153, 157, 170, 175, 192, 213, 229, 230, 235, 238, 243, 254, 268, 269, 276, 292, 327, 348, 350, 352, 354, 356, 370, 400, 402, 478, 483, 487, 488], "ζ = 1": [19, 32, 50, 51, 61, 83, 94, 96, 112, 119, 128, 128, 141, 150, 174, 178, 189, 205, 208, 211, 213, 242, 248, 252, 257, 265, 266, 283, 283, 289, 299, 307, 333, 369, 370, 407, 409, 455, 513, 520, 520, 520]}, "(0, 0, ζ)": {"ζ = 0": [0, 0, 0, 70, 76, 77, 83, 99, 102, 119, 120, 123, 141, 150, 169, 175, 188, 211, 213, 236, 238, 241, 247, 249, 252, 269, 275, 278, 280, 282, 293, 295, 302, 308, 370, 407, 408, 452, 512, 520, 520, 522], "ζ = 1/4*": [-44, 20, 35, 73, 74, 76, 77, 81, 82, 95, 125, 128, 133, 157, 158, 180, 186, 200, 221, 232, 240, 242, 247, 251, 264, 267, 270, 281, 292, 295, 298, 309, 321, 338, 377, 392, 393, 462, 464, 487, 505, 524], "ζ = 11/24*": [-63, -61, 42, 52, 62, 63, 72, 74, 100, 116, 129, 130, 132, 147, 154, 162, 192, 193, 230, 231, 235, 236, 242, 245, 258, 261, 266, 270, 298, 300, 340, 347, 349, 358, 362, 367, 393, 414, 474, 483, 490, 499], "ζ = 1/2": [-63, -63, 47, 47, 61, 61, 73, 73, 108, 108, 130, 130, 140, 140, 158, 158, 193, 193, 233, 233, 233, 233, 243, 243, 260, 260, 268, 268, 299, 299, 347, 347, 354, 354, 362, 362, 401, 401, 486, 486, 488, 488]}}, "density_of_states": {"bin_width_cm-1": 40, "percent_of_modes": [1, 10, 13, 7, 9, 9, 11, 9, 9, 5, 2, 5, 6, 0], "percent_imaginary": 2.0}, "mean_frequency_cm-1": null, "zero_point_energy_meV_per_atom": null, "vibrational_entropy_J_per_K_mol_atoms": null, "isochoric_heat_capacity_J_per_K_mol_atoms": null}, "structure": {"cell": {"a": 12.644, "b": 5.9, "c": 5.897}, "sites": [["La", "8d", 0.3454, 0, 0], ["Au", "4a", 0, 0, 0], ["O", "8e", 0.25, 0.2412, 0.25], ["O", "8f", 0, 0.203, 0.7032]], "relaxed_in": "r²SCAN", "starting_structure": "a calculated one from the Alexandria database"}, "ground_state": {"method": "r²SCAN", "program": "our DFT code", "energy_above_hull_meV_per_atom": 81, "magnetic_order": "none"}, "notes_on_the_results": {"notes": ["The imaginary modes weren't calculated again with more k-points, although too few can make one where the bands are steep.", "There are imaginary modes at 3 of the 6 wavevectors that were calculated. The lowest calculated mode is 63i cm⁻¹ at q = (0, 0, 1/2). It has 49% of its kinetic energy on Au, 30% on O and 21% on La, and moves the atoms mostly along b. O moves furthest. So the crystal, as calculated, would distort at 0 K, unless zero-point motion prevents it. Heat can make such a structure stable, which harmonic phonons can't show.", "The sums over the modes don't count as values, since they need every mode to be real. With every imaginary mode, which is 2.0% of all, taken as a real one of the same size, the sums over the zone give a mean frequency of 239 cm⁻¹, a zero-point energy of 44.5 meV per atom, and at 298 K an entropy of 28.2 and a heat capacity of 21.8 J/(K·mol of atoms).", "It's calculated as a metal, without LO–TO splitting, so if the real crystal has a gap, the top of each band of modes may be too low."]}, "run_times": {"this_property": ["Our DFT code, r²SCAN single point (14 atoms, 256 k-points): 33 s on 4 vCPUs (Intel Xeon).", "Our DFT code, r²SCAN single point, 59 runs: from 11 s (14 atoms, 256 k-points) to 94 s (28 atoms, 128 k-points) on 16 vCPUs, summing to 45 min.", "phonopy, phonon spectrum and thermal properties from given force constants (14 atoms): 2 s on 4 vCPUs (AMD EPYC).", "phonopy, phonon density of states from given force constants (14 atoms): 2 s on 4 vCPUs (AMD EPYC).", "phonopy, phonon dispersion from given force constants (14 atoms): 1 s on 4 vCPUs (AMD EPYC).", "Together these used 12 vCPU-hours."]}}